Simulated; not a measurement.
{"formula": "Tl3PbIn3I8", "space_group": "R-3m", "property": "Bader charges", "method": {"name": "r²SCAN+rVV10, with Bader's analysis of the density", "program": "our DFT code", "known_error": "In our tests on over 100 crystals, our DFT code's and VASP's mean charges of an element differed by 0.01 e in the median, and by about 0.3 e at most, in perchlorates, where our DFT code's match a calculation with all the electrons."}, "notes": ["A Bader charge is not an oxidation state: in a salt it's usually smaller, and in an alloy it also counts how the atoms share the space.", "Our own script averages the atoms' charges, and gives any maximum of the density on a bond between two like atoms of a non-metal or metalloid to those atoms.", "The values leave out spin–orbit coupling.", "The remaining notes are on the crystal's structure and ground state.", "Without spin–orbit coupling, the gap in r²SCAN+rVV10 of a compound of Pb, Bi or Po can be far wider than the real one, as it is in PbTe and Bi₂Te₃.", "With spin–orbit coupling a gap in r²SCAN+rVV10 is usually too narrow, so it needn't be nearer the real one than the gap without."], "values": {"mean_charges_e": {"Tl": 0.58, "Pb": 1.03, "In": 0.64, "I": -0.58}, "mean_basin_volumes_Å3": {"Tl": 33.7, "Pb": 27.4, "In": 32.1, "I": 50.6}}, "structure": {"cell": {"a": 9.724, "c": 23.97}, "sites": [["Tl", "9d", 0.5, 0, 0.5], ["Pb", "3a", 0, 0, 0], ["In", "9e", 0.5, 0, 0], ["I", "6c", 0, 0, 0.251], ["I", "18h", 0.1586, 0.8414, 0.0783]], "relaxed_in": "r²SCAN+rVV10", "starting_structure": "a calculated one from the Alexandria database"}, "ground_state": {"method": "r²SCAN+rVV10", "program": "our DFT code", "energy_above_hull_meV_per_atom": 51, "magnetic_order": "none"}, "notes_on_the_results": {"notes": ["The basins leave out 4% of the cell, where the density is under 0.001 electrons per bohr³."]}, "run_times": {"this_property": ["Our DFT code, r²SCAN+rVV10 single point with Bader charges (15 atoms, 4×4×4 k-mesh): 54 s on 4 vCPUs (Intel Xeon)."]}}